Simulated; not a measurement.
{"formula": "Sr3NiGe2O8", "space_group": "P-3m1", "property": "Bader charges", "method": {"name": "r²SCAN+U (U = 2.4 eV on Ni), with Bader's analysis of the density", "program": "our DFT code", "known_error": "In our tests on over 100 crystals, our DFT code's and VASP's mean charges of an element differed by 0.01 e in the median, and by about 0.3 e at most, in perchlorates, where our DFT code's match a calculation with all the electrons."}, "notes": ["Sites are numbered by element in the order of the structure's list, and are given only where an element's atoms differ by 0.05 e or more.", "A Bader charge is not an oxidation state: in a salt it's usually smaller, and in an alloy it also counts how the atoms share the space.", "Our own script averages the atoms' charges, and gives any maximum of the density on a bond between two like atoms of a non-metal or metalloid to those atoms.", "The remaining notes are on the crystal's structure and ground state.", "In our tests on oxides of divalent Mn or Ni, the gap in r²SCAN with a U was mostly too narrow, by up to 1.8 eV.", "r²SCAN+U can choose the wrong magnetic order, or give one to a crystal that really has none."], "values": {"mean_charges_e": {"Sr": 1.64, "Ni": 1.4, "Ge": 2.41, "O": -1.39}, "charges_of_unlike_sites_e": {"Sr1": 1.68, "Sr2": 1.62}, "mean_basin_volumes_Å3": {"Sr": 16.6, "Ni": 8.6, "Ge": 7.5, "O": 14.4}}, "structure": {"cell": {"a": 5.554, "c": 7.055}, "sites": [["Sr", "1a", 0, 0, 0], ["Sr", "2d", "1/3", "2/3", 0.3551], ["Ni", "1b", 0, 0, 0.5], ["Ge", "2d", "1/3", "2/3", 0.7879], ["O", "2d", "1/3", "2/3", 0.0296], ["O", "6i", 0.1666, 0.8334, 0.6851]], "relaxed_in": "r²SCAN+U (U = 2.4 eV on Ni)", "starting_structure": "a calculated one from the Alexandria database"}, "ground_state": {"method": "r²SCAN+U", "program": "our DFT code", "energy_above_hull_meV_per_atom": 44, "magnetic_order": "antiferromagnetic"}, "run_times": {"this_property": ["Our DFT code, r²SCAN+U single point with Bader charges (28 atoms, 144 k-points, spin-polarised): 69 s on 16 vCPUs (AMD EPYC)."]}}